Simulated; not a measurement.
{"formula": "MgPdZn2", "space_group": "I4/mmm", "property": "Bader charges", "method": {"name": "r²SCAN, with Bader's analysis of the density", "program": "our DFT code", "known_error": "In our tests on over 100 crystals, our DFT code's and VASP's mean charges of an element differed by 0.01 e in the median, and by about 0.3 e at most, in perchlorates, where our DFT code's match a calculation with all the electrons."}, "notes": ["A Bader charge is not an oxidation state: in a salt it's usually smaller, and in an alloy it also counts how the atoms share the space.", "Our own script averages the atoms' charges, and gives any maximum of the density on a bond between two like atoms of a non-metal or metalloid to those atoms.", "Electrons between the atoms, as in an electride, count as an atom's unless the density has a maximum there."], "structure": {"cell": {"a": 3.796, "c": 8.197}, "sites": [["Mg", "2a", 0, 0, 0], ["Pd", "2b", 0, 0, 0.5], ["Zn", "4d", 0, 0.5, 0.25]], "relaxed_in": "r²SCAN", "starting_structure": "a calculated one from the Open Quantum Materials Database"}, "values": {"mean_charges_e": {"Mg": 1.59, "Pd": -1.22, "Zn": -0.18}, "mean_basin_volumes_Å3": {"Mg": 5.4, "Pd": 22.0, "Zn": 15.8}}, "ground_state": {"method": "r²SCAN", "program": "our DFT code", "energy_above_hull_meV_per_atom": 19, "magnetic_order": "none"}, "run_times": {"this_property": ["Our DFT code, r²SCAN single point with Bader charges (4 atoms, 3,888 k-points): 17 s on 4 vCPUs (AMD EPYC)."]}}